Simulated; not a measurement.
{"formula": "CdCm6Si2S14", "space_group": "P3", "property": "relaxed structure and formation energy", "method": {"name": "r²SCAN", "program": "dft", "known_error": "On compounds of Pa to Cm in our tests, with or without rVV10, it missed over 50 measured formation enthalpies by 0.07 to 0.08 eV per atom and 147 volumes by 2.2% on average."}, "notes": ["DFT took every step of the relaxation. No distortion of lower symmetry was looked for, except any that an order of spins or orbitals brings, so the crystal may be unstable against one.", "The values with spin–orbit coupling rest on a further run, with no atom moved and the spins started along c. All the others leave it out. With Pa to Cm we haven't tested the coupling's effect on the formation energy against measurement, and it can differ much between functionals and between programs.", "The hull is built from a list of measured and predicted phases of these elements, in the same method. Most of those were relaxed by a learned potential and then loosely by DFT, which in a few left the potential's cell as it was.", "In our tests the cohesive energies of Th to Cm missed by up to 1 eV per atom.", "The density takes Cm's mass number as 247.", "A label such as Cm1 counts that element's sites, in the structure's order.", "Our list of phases has no other structure of this formula, so none was compared.", "Nearly all the compounds of Cm from which the hull is built are copies of like elements' compounds, so a missing competing phase is likelier than usual.", "Curium has no stable isotope, so this crystal is radioactive.", "The gap in r²SCAN is typically 20 to 30% too narrow, by our tests.", "r²SCAN can choose the wrong magnetic order, or give one to a crystal that really has none."], "values": {"formation_energy_eV_per_atom": -1.773, "energy_above_hull_meV_per_atom": 0, "cohesive_energy_eV_per_atom": 5.01, "band_gap_eV": 2.3, "gap_is_direct": false, "least_direct_gap_eV": 2.35, "density_g_per_cm3": 6.9, "volume_Å3_per_atom": 21.99, "magnetic_order": "ferrimagnetic", "kind_of_order_is_decided_in_this_method": true, "net_moment_μB_per_formula_unit": 0.0, "formation_energy_with_spin_orbit_eV_per_atom": -1.753, "band_gap_with_spin_orbit_eV": 2.24, "dimensions_of_bonding": 3, "is_polar": true, "nearest_neighbours_Å": {"Si–S": 2.09, "Cd–S": 2.66, "Cm–S": 2.84}, "neighbours": {"Cd": "6 S (3 at 2.66 and 3 at 2.69 Å) [CdS₆ octahedron, angles 84 to 96°]", "Cm1 and Cm2": "8 S at 2.84 to 3.10 Å", "Si1 and Si2": "4 S at 2.09 to 2.14 Å [SiS₄ tetrahedron, angles 106 to 113°]", "S1, S2, S4 and S6": "1 Si at 2.09 to 2.14 Å and 3 Cm at 2.84 to 3.03 Å", "S3 and S5": "1 Cd at 2.66 to 2.69 Å and 4 Cm at 2.84 to 3.10 Å"}, "shortest_distances_of_other_pairs_Å": {"Cd–Cm": 3.47, "Cm–Si": 3.62}, "lowest_mixture_of_other_formulas": [{"formula": "Cm4Si3S12", "space_group": "P2_1/c", "share_of_atoms": 0.551, "formation_energy_eV_per_atom": -1.582, "structure_is_by_analogy": true}, {"formula": "Cm2S3", "space_group": "Pnma", "share_of_atoms": 0.362, "formation_energy_eV_per_atom": -2.266, "structure_is_by_analogy": true}, {"formula": "CdS", "space_group": "P6_3mc", "share_of_atoms": 0.087, "formation_energy_eV_per_atom": -0.81, "structure_is_from": "the Materials Project"}], "energy_above_that_mixture_meV_per_atom": -11}, "structure": {"cell": {"a": 10.126, "c": 5.695}, "sites": [["Cd", "1a", 0, 0, 0.0039], ["Cm", "3d", 0.1247, 0.358, 0.2444], ["Cm", "3d", 0.3581, 0.2329, 0.7386], ["Si", "1b", "1/3", "2/3", 0.6566], ["Si", "1c", "2/3", "1/3", 0.149], ["S", "1b", "1/3", "2/3", 0.0243], ["S", "1c", "2/3", "1/3", 0.5175], ["S", "3d", 0.0906, 0.2567, 0.7649], ["S", "3d", 0.112, 0.5887, 0.5099], ["S", "3d", 0.2558, 0.1675, 0.2558], ["S", "3d", 0.5232, 0.1117, 0.0045]], "relaxed_in": "r²SCAN", "before_relaxation": {"source": "a guess, made by putting other elements into another crystal's structure, with its cell estimated from like compounds, by learned potentials and a fit to DFT's volumes", "space_group": "P3", "cell": {"a": 10.173, "c": 5.668}, "sites": [["Cd", "1a", 0, 0, 0], ["Cm", "3d", 0.1229, 0.3577, 0.2419], ["Cm", "3d", 0.3578, 0.235, 0.7403], ["Si", "1b", "1/3", "2/3", 0.6561], ["Si", "1c", "2/3", "1/3", 0.1532], ["S", "1b", "1/3", "2/3", 0.0266], ["S", "1c", "2/3", "1/3", 0.5241], ["S", "3d", 0.0884, 0.2574, 0.7578], ["S", "3d", 0.1122, 0.5904, 0.5069], ["S", "3d", 0.2569, 0.1706, 0.2496], ["S", "3d", 0.5217, 0.1122, 0.005]]}}, "notes_on_the_results": {"notes": ["Through its 6 S, Cd shares faces with 6 Cm, and corners with 6 Cm. Through its 8 S, each Cm shares faces with 1 Cd and 2 Cm, edges with 4 Cm and 1 Si, and corners with 1 Cd, 6 Cm and 2 Si. Through its 4 S, each Si shares edges with 3 Cm, and corners with 6 Cm.", "The formation energy is relative to hcp Cd, antiferromagnetic distorted double hcp Cm, diamond Si and orthorhombic S₈.", "The relaxed crystal is itself among the listed phases, one built by analogy with a form of Sm₆CdSi₂S₁₄.", "Its opposed Cm moments are equal, as in an antiferromagnet, and it counts as ferrimagnetic only because no symmetry relates their sites.", "The band gap runs from the top of the valence bands at M in the spin of the positive moments to the bottom of the conduction bands at a point near k = (0.63, −0.32, 0.01) in the other. At their nearest, the two edges' k-points lie 0.20 Å⁻¹ apart. The least direct gap within one spin lies at M. Here k is in the reciprocal axes of the conventional cell."]}, "run_times": {"relaxation_and_ground_state": ["r²SCAN single point, 3 runs (23 atoms, spin-polarised): from 65 s (16 k-points, light settings) to 2.8 min (24 k-points) on 4 vCPUs (Intel Xeon), summing to 5.2 min.", "r²SCAN single point, 19 runs (spin-polarised): from 16 s (23 atoms, 16 k-points, light settings) to 13 min (46 atoms, 56 k-points) on 16 vCPUs, summing to 26 min.", "r²SCAN relaxation (23 atoms, 24 k-points, spin-polarised, 7 steps): 4.0 min on 16 vCPUs (Intel Xeon).", "r²SCAN single point with band energies, 4 runs (23 atoms, spin-polarised): from 44 s (16 k-points, bands at 14 k-points) to 2.5 min (112 k-points, bands at 26 k-points) on 16 vCPUs, summing to 5.9 min.", "r²SCAN+SOC single point with band energies (23 atoms, 16 k-points, bands at 14 k-points): 5.2 min on 16 vCPUs (Intel Xeon).", "Together these used 11 vCPU-hours."]}}